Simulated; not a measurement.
{"formula": "La3PtSe2", "space_group": "Immm", "property": "Bader charges", "method": {"name": "r²SCAN+rVV10, with Bader's analysis of the density", "program": "our DFT code", "known_error": "In our tests on over 100 crystals, our DFT code's and VASP's mean charges of an element differed by 0.01 e in the median, and by about 0.3 e at most, in perchlorates, where our DFT code's match a calculation with all the electrons."}, "notes": ["Sites are numbered by element in the order of the structure's list, and are given only where an element's atoms differ by 0.05 e or more.", "A Bader charge is not an oxidation state: in a salt it's usually smaller, and in an alloy it also counts how the atoms share the space.", "Our own script averages the atoms' charges, and gives any maximum of the density on a bond between two like atoms of a non-metal or metalloid to those atoms.", "Electrons between the atoms, as in an electride, count as an atom's unless the density has a maximum there.", "The values leave out spin–orbit coupling."], "structure": {"cell": {"a": 4.164, "b": 6.237, "c": 13.118}, "sites": [["La", "2a", 0, 0, 0], ["La", "4i", 0, 0, 0.3469], ["Pt", "2d", 0.5, 0, 0.5], ["Se", "4j", 0.5, 0, 0.1712]], "relaxed_in": "r²SCAN+rVV10", "starting_structure": "a calculated one from the Alexandria database"}, "values": {"mean_charges_e": {"La": 1.59, "Pt": -1.98, "Se": -1.4}, "charges_of_unlike_sites_e": {"La1": 1.64, "La2": 1.57}, "mean_basin_volumes_Å3": {"La": 22.8, "Pt": 35.4, "Se": 33.2}}, "ground_state": {"method": "r²SCAN+rVV10", "program": "our DFT code", "energy_above_hull_meV_per_atom": 45, "magnetic_order": "none"}, "run_times": {"this_property": ["Our DFT code, r²SCAN+rVV10 single point with Bader charges (6 atoms, 540 k-points): 27 s on 4 vCPUs (AMD EPYC)."]}}